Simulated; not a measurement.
{"formula": "KTcBrCl6", "space_group": "C2", "property": "orbital make-up of the electronic states", "method": {"name": "r²SCAN+rVV10, with Löwdin's projections of the states", "program": "our DFT code", "known_error": "In our tests on 61 crystals, our DFT code and VASP agreed within 0.05 eV on a centre and 1 point on a share nine times in ten, but another choice of orbitals often changes a share by 10 to 60% of itself, and typically moves a centre by 0.1 eV, or by 0.3 for an early metal's d and 0.7 for a metal's p."}, "notes": ["Our DFT code projects the states on free atoms' orbitals, made orthogonal by Löwdin's method, and our own script averages over energy, so counts and shares are approximate.", "A shell's centre is the mean energy of the middle 80% of its filled states, over all its element's atoms, and its marks are the means around their 10% and 90% points. Its count includes its share of the bonds, so a formally empty shell has one too.", "Energies are from the valence-band top, and states are counted down to −12 eV, or −17 for K 3p, Br 4p and Cl 3p. A shell may have gaps between its marks, so its centre is a mean and needn't be a level. Weight in a distant band can pull a mark far out, and the centre too.", "The shares of the highest filled and the lowest empty state are means over any states that are degenerate with them. Those within 0.3 eV can differ, since a flatter band nearby can outweigh that state.", "The rest of the states lies in shells that aren't named, such as most elements' outer s, or in no orbital, as between the atoms. Most metals' empty p shells aren't projected on, so their neighbours' counts and shares take in part of that weight.", "These states are calculated without spin–orbit coupling, which would split Br 4p.", "The remaining notes are on the crystal's structure and ground state.", "Without a U, the gap in r²SCAN+rVV10 of a compound with moments on an open d shell can be several times too narrow.", "r²SCAN+rVV10 can choose the wrong magnetic order, or give one to a crystal that really has none."], "caution": "The crystal's structure or ground state is in some doubt; see the notes after the results.", "values": {"filled_shells": {"K 3p": {"electrons_per_atom": 6.0, "centre_eV": -12.24, "lower_mark_eV": -12.3, "upper_mark_eV": -12.2}, "Tc 4d": {"electrons_per_atom": 5.1, "centre_eV": -2.84, "lower_mark_eV": -4.4, "upper_mark_eV": -0.1}, "Br 4p": {"electrons_per_atom": 4.9, "centre_eV": -1.96, "lower_mark_eV": -5.6, "upper_mark_eV": -0.6}, "Cl 3p": {"electrons_per_atom": 5.4, "centre_eV": -2.37, "lower_mark_eV": -4.5, "upper_mark_eV": -0.7}}, "shares_within_0.3_eV_of_the_valence_band_top_percent": {"Cl 3p": 52, "Tc 4d": 41, "Br 4p": 5, "the rest": 1}, "shares_within_0.3_eV_of_the_conduction_band_bottom_percent": {"Tc 4d": 57, "Cl 3p": 27, "Br 4p": 12, "the rest": 4}, "shares_of_the_highest_filled_state_percent": {"Cl 3p": 56, "Tc 4d": 41, "Br 4p": 2, "the rest": 1}, "shares_of_the_lowest_empty_state_percent": {"Tc 4d": 57, "Cl 3p": 26, "Br 4p": 14, "the rest": 4}}, "structure": {"cell": {"a": 7.74, "b": 13.142, "c": 5.919, "beta": 116.23}, "sites": [["K", "2a", 0, 0, 0], ["Tc", "2a", 0, 0.6587, 0], ["Br", "2b", 0, 0.293, 0.5], ["Cl", "4c", 0.1557, 0.7974, 0.3067], ["Cl", "4c", 0.1826, 0.5383, 0.2887], ["Cl", "4c", 0.2326, 0.6787, 0.8559]], "relaxed_in": "r²SCAN+rVV10", "starting_structure": "a calculated one from the Alexandria database"}, "ground_state": {"method": "r²SCAN+rVV10", "program": "our DFT code", "energy_above_hull_meV_per_atom": 72, "magnetic_order": "antiferromagnetic"}, "notes_on_the_results": {"notes": ["The highest energy at which K 3p holds most of the states is −12.19 eV, and the next band begins 6.20 eV above that.", "The remaining notes are on the crystal's structure and ground state.", "Started from a learned potential's guess instead, DFT relaxes the crystal into another form, with space group C2 and 31.49 Å³ per atom, which is 6 meV per atom lower, and which the energy above the hull doesn't count."]}, "run_times": {"this_property": ["Our DFT code, r²SCAN+rVV10 single point with density of states (18 atoms, 48 k-points, 486-point k-mesh for the density of states, spin-polarised): 3.0 min on 16 vCPUs (Intel Xeon)."]}}